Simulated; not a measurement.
{"material": "Hf0.5Zr0.5O2 with Sr on 3.12% of the cation sites and Ta on 6.25% of the cation sites, stress-free", "series": ["Hf0.5Zr0.5O2 with 1 X on cation sites and 2 Ta on cation sites, in a cell of 32 formula units, stress-free: the element X changes", "Fluorite oxides with 1 Sr on cation sites and 2 Ta on cation sites, in a cell of 32 formula units, stress-free: the host changes", "Hf0.5Zr0.5O2 with n Sr on cation sites and 2n Ta on cation sites, in a cell of 32 formula units, stress-free: the number n changes"], "method": "Plane-wave PAW DFT in our DFT code, with static nuclei, in a neutral periodic cell of 32 formula units, Zr15Hf14Ta2SrO64. Structures were searched with the learned potential PET-MAD, which also proposed the steps, and relaxed on r²SCAN+rVV10's forces at the k-point (¼, ¼, ¼). Values in r²SCAN, PBEsol and LDA are each relaxed again in that functional, on its own lattice, and HSE06's are single points on the r²SCAN+rVV10 structures. Energies, gaps and charges are taken on four k-points that include Γ, after a search for lower electronic states, which also tries spin in the main method, and in the others if the gap is narrow. A gap is between the last filled and the first empty level there, a defect's included. The smooth cutoff is centred at 570 eV, or 510 eV in HSE06. The cell's edges are free and its angles held. The polar phase's long axis is a, its polar and spacer layers alternate along b, and its polar axis is c. Space groups are those of the pure oxides. The starting state was tested for a plateau by relaxing its atoms further, towards 0.001 eV/Å, and then its cell if they moved, and any fall of over 0.5 meV per formula unit was kept. The reversed states and any minimum on a route weren't tested so. The cations are in one fixed quasi-random arrangement. Coordinations are Hoppe's effective ones, with their weighted bond lengths. The dopants' and vacancies' sites aren't searched again in the reversed state, so it can differ in energy. Uniform reversal is a climbing elastic band on which the rows of anions along c are held in step, as is the ions' net shift along a and b. The atoms are otherwise free. A barrier is its top over the starting state. That top wasn't tested for a second unstable direction, so a lower way may lie beside it. The polarisation is half the charge that a reversal moves along c, by Berry phases. Those phases, and the images' and the reversed state's energies, are at (¼, ¼, ¼). The steepest slope is the field along c at which the band's own path would run downhill throughout. Nothing is relaxed in a field, so it only estimates the intrinsic coercive field. Real films switch by nuclei and moving walls, at lower fields. The free path holds no atoms, and its barrier depends on the cell's size. It was searched with PET-MAD, on which its way between the saddles rests. The other methods have only the saddle that is highest in the main one.", "known_errors": ["The checks against measurements give mean differences, for r²SCAN+rVV10 unless another method is named. Our marks were set beforehand. A value's is in brackets, and changes between compositions or stresses have to be within 50% of their size, with 80% going the right way.", "The polarisation by the tetragonal route, against spontaneous ones inferred from Y-doped HfO2 films: 12% off on 3 values (mark 20%). This met our marks.", "That polarisation, against √3 times the remanent one of (111) HfO2 films with Ce, Y or Zr: 2.1 times as large on 5 values (mark 20%); the changes are 46% off; 2 of 2 go the right way. This missed our marks. A remanent value counts only the part of a film that is polar and switches.", "The steepest slope of a uniform reversal's energy against its polarisation, on the route where it's least, against the coercive fields along c of (111) HfO2 films with Ce, Y or Zr: 7.7 times as large on 5 values (mark 50%). This missed our marks. Films switch by nuclei and moving walls.", "Barriers have no measured values. Other dopants weren't checked, nor the effects of vacancies or strain.", "VASP's r²SCAN+rVV10 differs by 4% on 22 barriers (of 74 meV per formula unit on average).", "In undoped crystals, on 24 barriers (of 106 meV per formula unit on average), the differences from the RPA are 5% for r²SCAN+rVV10, 7% for r²SCAN, 5% for PBEsol, 9% for LDA and 12% for HSE06.", "The free path is searched twice, the second time harder, and the lower sound one is kept. ", "Our DFT code warns that the Berry phases' mesh is coarse, but 2×2×4 k-points changed 15 polarisations by 0.3% at most.", "Another quasi-random arrangement of the dopants changed 48 uniform barriers by 11% on average, and 37 meV per formula unit at most."], "starting_state": {"r²SCAN+rVV10": {"a_b_c_A": [5.26, 5.047, 5.073], "volume_per_cation_site_A3": 33.66, "by_element": {"Ta": {"coordination": 6.7, "bond_A": 2.049, "bader_charge_e": 3.04}, "Hf": {"coordination": 6.7, "bond_A": 2.132, "bader_charge_e": 2.73}, "Zr": {"coordination": 6.7, "bond_A": 2.144, "bader_charge_e": 2.69}, "Sr": {"coordination": 6.9, "bond_A": 2.383, "bader_charge_e": 1.59}, "O": {"coordination": 3.3, "bond_A": 2.132, "bader_charge_e": -1.35}}, "mean_anion_shifts_from_fluorite_A": {"tetragonal_along_a": 0.355, "polar_along_c": 0.288, "antipolar_along_c": 0.285}}, "gap_eV": {"r²SCAN+rVV10": 4.11, "HSE06": 5.25}}, "uniform_reversal": {"by the tetragonal structure": {"motion": "The threefold oxygens go back through their fluorite sites, and the same layers end polar.", "barrier_meV_per_formula_unit": {"r²SCAN+rVV10": 52.6, "r²SCAN": 50.8, "PBEsol": 50.3, "LDA": 48.2, "HSE06": 48.9}, "polarisation_uC_per_cm2": {"r²SCAN+rVV10": 53.8, "r²SCAN": 51.7, "PBEsol": 54.3, "LDA": 56.8}, "steepest_slope_as_a_field_there_and_back_MV_per_cm": {"r²SCAN+rVV10": [12.6, 12.8], "r²SCAN": [11.5, 12.0], "PBEsol": [13.1, 12.9], "LDA": [12.8, 13.2]}, "reversed_state's_energy_meV_per_formula_unit": {"r²SCAN+rVV10": -6.3, "r²SCAN": -6.3, "PBEsol": -5.6, "LDA": -5.8}, "r²SCAN+rVV10": {"band": "It began as a straight one by the undistorted tetragonal structure, since a band by way of the relaxed tetragonal minimum was higher.", "anions'_mean_travel_against_the_cations_A": 0.576, "effective_charge_of_an_anion_over_that_travel_e": -1.96, "images": {"charge_switched_uC_per_cm2": [0.0, 7.1, 14.1, 21.9, 32.8, 40.7, 54.0, 69.6, 76.9, 85.4, 93.3, 100.5, 107.6], "energy_meV_per_formula_unit": [0.0, 7.4, 24.6, 43.2, 52.6, 50.4, 47.2, 52.2, 50.1, 38.5, 19.1, 1.3, -6.3], "largest_force_left_eV_per_A": 0.03}}, "top": {"r²SCAN+rVV10": {"a_b_c_A": [5.24, 5.078, 5.078], "volume_per_cation_site_A3": 33.78, "by_element": {"Ta": {"coordination": 5.7, "bond_A": 2.008, "bader_charge_e": 3.03}, "Hf": {"coordination": 6.2, "bond_A": 2.122, "bader_charge_e": 2.73}, "Zr": {"coordination": 6.4, "bond_A": 2.139, "bader_charge_e": 2.7}, "Sr": {"coordination": 7.6, "bond_A": 2.415, "bader_charge_e": 1.59}, "O": {"coordination": 3.1, "bond_A": 2.125, "bader_charge_e": -1.35}}, "mean_anion_shifts_from_fluorite_A": {"tetragonal_along_a": 0.299, "polar_along_c": 0.104, "antipolar_along_c": 0.081}}, "gap_eV": {"r²SCAN+rVV10": 4.36, "HSE06": 5.52}}}, "with the layers changing roles": {"motion": "The spacer layers turn polar as the polar ones turn into spacers. Halfway is the Pbcn structure, or the tetragonal one where the antipolar shift vanishes.", "barrier_meV_per_formula_unit": {"r²SCAN+rVV10": 55.7, "r²SCAN": 52.3, "HSE06": 50.8}, "polarisation_uC_per_cm2": {"r²SCAN+rVV10": 53.8, "r²SCAN": 51.7, "PBEsol": 54.3, "LDA": 56.7}, "steepest_slope_as_a_field_there_and_back_MV_per_cm": {"r²SCAN+rVV10": [12.8, 12.8], "r²SCAN": [11.8, 11.4], "PBEsol": [12.9, 12.5], "LDA": [12.8, 13.5]}, "reversed_state's_energy_meV_per_formula_unit": {"r²SCAN+rVV10": 0.4, "r²SCAN": 0.2, "PBEsol": 0.5, "LDA": 0.8}, "antipolar_shift_near_halfway_A": {"r²SCAN+rVV10": 0.01, "r²SCAN": 0.01, "PBEsol": 0.01, "LDA": 0.01}, "r²SCAN+rVV10": {"anions'_mean_travel_against_the_cations_A": 0.576, "effective_charge_of_an_anion_over_that_travel_e": -1.96, "images": {"charge_switched_uC_per_cm2": [0.0, 5.9, 11.9, 17.9, 24.7, 33.4, 40.7, 51.3, 62.3, 68.9, 73.4, 84.4, 92.5, 98.2, 102.4, 105.6, 107.4, 108.5, 107.6, 107.0, 107.6], "energy_meV_per_formula_unit": [0.0, 5.5, 19.0, 34.9, 47.9, 53.1, 51.0, 47.4, 50.7, 54.6, 55.8, 47.3, 28.5, 13.4, 5.0, 1.1, 0.5, 0.8, 0.4, 0.5, 0.4], "largest_force_left_eV_per_A": 0.04}}, "top": {"r²SCAN+rVV10": {"a_b_c_A": [5.25, 5.081, 5.077], "volume_per_cation_site_A3": 33.85, "by_element": {"Ta": {"coordination": 5.2, "bond_A": 1.981, "bader_charge_e": 3.02}, "Hf": {"coordination": 6.2, "bond_A": 2.121, "bader_charge_e": 2.74}, "Zr": {"coordination": 6.3, "bond_A": 2.136, "bader_charge_e": 2.69}, "Sr": {"coordination": 7.7, "bond_A": 2.42, "bader_charge_e": 1.59}, "O": {"coordination": 3.1, "bond_A": 2.121, "bader_charge_e": -1.35}}, "mean_anion_shifts_from_fluorite_A": {"tetragonal_along_a": 0.304, "polar_along_c": -0.097, "antipolar_along_c": 0.084}}, "gap_eV": {"r²SCAN+rVV10": 4.4, "HSE06": 5.55}}}, "across the cation planes": {"motion": "The threefold oxygens go on through a plane of cations, by the Pbcm structure. That moves charge the opposite way to the other two routes.", "barrier_meV_per_formula_unit": {"r²SCAN+rVV10": 139.8, "r²SCAN": 151.3, "PBEsol": 140.9, "LDA": 138.5, "HSE06": 169.6}, "polarisation_uC_per_cm2": {"r²SCAN+rVV10": 66.9, "r²SCAN": 68.4, "PBEsol": 66.8, "LDA": 66.3}, "steepest_slope_as_a_field_there_and_back_MV_per_cm": {"r²SCAN+rVV10": [15.9, 16.5], "r²SCAN": [16.7, 17.7], "PBEsol": [16.8, 17.6], "LDA": [17.4, 17.9]}, "reversed_state's_energy_meV_per_formula_unit": {"r²SCAN+rVV10": -1.0, "r²SCAN": -1.2, "PBEsol": -0.9, "LDA": -0.6}, "r²SCAN+rVV10": {"anions'_mean_travel_against_the_cations_A": 0.693, "effective_charge_of_an_anion_over_that_travel_e": -2.03, "images": {"charge_switched_uC_per_cm2": [0.0, 8.3, 18.9, 32.3, 48.7, 67.5, 86.0, 102.5, 115.9, 125.9, 133.9], "energy_meV_per_formula_unit": [0.0, 9.0, 38.1, 82.3, 123.3, 139.9, 123.1, 82.0, 36.6, 7.7, -1.0], "largest_force_left_eV_per_A": 0.03}}, "top": {"r²SCAN+rVV10": {"a_b_c_A": [5.281, 4.981, 5.01], "volume_per_cation_site_A3": 32.95, "by_element": {"Ta": {"coordination": 5.8, "bond_A": 1.999, "bader_charge_e": 3.02}, "Hf": {"coordination": 6.2, "bond_A": 2.114, "bader_charge_e": 2.72}, "Zr": {"coordination": 6.3, "bond_A": 2.136, "bader_charge_e": 2.67}, "Sr": {"coordination": 6.8, "bond_A": 2.412, "bader_charge_e": 1.58}, "O": {"coordination": 3.0, "bond_A": 2.106, "bader_charge_e": -1.34}}, "mean_anion_shifts_from_fluorite_A": {"tetragonal_along_a": 0.369, "polar_along_c": 0.632, "antipolar_along_c": 0.631}}, "gap_eV": {"r²SCAN+rVV10": 4.11, "HSE06": 5.19}}}}, "easiest_uniform_route": {"r²SCAN+rVV10": "by the tetragonal structure", "r²SCAN": "by the tetragonal structure or with the layers changing roles (within 2 meV)", "PBEsol": "by the tetragonal structure", "LDA": "by the tetragonal structure", "HSE06": "by the tetragonal structure or with the layers changing roles (within 2 meV)"}, "lowest_free_path_found": {"search": "PET-MAD relaxed 14 paths, towards 3 reversed states. The one that was kept, by its r²SCAN+rVV10 top, began as the route with the layers changing roles, taken as a moving front. It has 1 high summit in PET-MAD, of which r²SCAN+rVV10 refined 1.", "barrier_meV_per_formula_unit": {"r²SCAN+rVV10": 47.7, "r²SCAN": 44.4, "PBEsol": 45.6, "LDA": 42.2, "HSE06": 44.0}, "r²SCAN+rVV10": {"barrier_eV_per_cell": 1.53, "barrier_over_the_lowest_uniform_one": 0.91, "rows_of_oxygen_at_the_top": {"under a fifth of the way": 7, "on their way": 4, "over four fifths of the way": 5}}, "top": {"r²SCAN+rVV10": {"a_b_c_A": [5.239, 5.081, 5.078], "volume_per_cation_site_A3": 33.79, "by_element": {"Ta": {"coordination": 5.4, "bond_A": 1.985, "bader_charge_e": 3.02}, "Hf": {"coordination": 6.3, "bond_A": 2.122, "bader_charge_e": 2.73}, "Zr": {"coordination": 6.5, "bond_A": 2.146, "bader_charge_e": 2.7}, "Sr": {"coordination": 7.8, "bond_A": 2.424, "bader_charge_e": 1.59}, "O": {"coordination": 3.1, "bond_A": 2.126, "bader_charge_e": -1.35}}, "mean_anion_shifts_from_fluorite_A": {"tetragonal_along_a": 0.292, "polar_along_c": 0.048, "antipolar_along_c": 0.053}}, "gap_eV": {"r²SCAN+rVV10": 4.42, "HSE06": 5.58}}}, "changes": {"from": "Hf0.5Zr0.5O2, stress-free", "the barrier to uniform reversal by the tetragonal structure, in meV per formula unit": {"r²SCAN+rVV10": -9.6, "r²SCAN": -10.3, "PBEsol": -8.9, "LDA": -8.7, "HSE06": -10.5, "methods_agree_on_the_sign": "yes"}, "the barrier to uniform reversal with the layers changing roles, in meV per formula unit": "Not compared, as the two cases' bands pass by different structures halfway.", "the barrier to uniform reversal across the cation planes, in meV per formula unit": {"r²SCAN+rVV10": -8.4, "r²SCAN": -10.5, "PBEsol": -11.5, "LDA": -9.8, "HSE06": -11.9, "methods_agree_on_the_sign": "yes"}, "the barrier on the lowest free path found, in meV per formula unit": {"methods_agree_on_the_sign": "yes", "note": "The two paths lead to different reversed states, by different routes, which the methods can rank differently."}, "the polarisation that reverses by the tetragonal structure, in μC/cm²": {"r²SCAN+rVV10": 0.0, "r²SCAN": -0.3, "PBEsol": -0.2, "LDA": 0.1, "methods_agree_on_the_sign": "too close to tell"}, "the polarisation that reverses across the cation planes, in μC/cm²": {"r²SCAN+rVV10": -0.4, "r²SCAN": -0.1, "PBEsol": -0.2, "LDA": -0.4, "methods_agree_on_the_sign": "too close to tell"}}, "r²SCAN+rVV10_structure_at_the_top_by_the_tetragonal_structure": {"cell_A": [[10.481, 0.0, 0.0], [0.0, 10.155, 0.0], [0.0, 0.0, 10.155]], "fractional_positions": {"Ta": "0.0086 0.0034 0.0119; 0.5089 0.5113 0.5042", "Hf": "0.0032 0.0012 0.5125; 0.9866 0.2489 0.7623; 0.0053 0.5036 0.5117; 0.9919 0.7440 0.2584; 0.2490 0.2422 0.5138; 0.2506 0.7489 0.5109; 0.4960 0.2456 0.2579; 0.4860 0.2510 0.7585; 0.5051 0.4961 0.0176; 0.4916 0.7511 0.2604; 0.7386 0.0082 0.7589; 0.7540 0.2501 0.0105; 0.7533 0.2482 0.5083; 0.7498 0.7451 0.0142", "Zr": "0.9975 0.2505 0.2676; 0.0062 0.5010 0.0138; 0.9954 0.7449 0.7614; 0.2481 0.0018 0.2659; 0.2460 0.0004 0.7621; 0.2553 0.2519 0.0163; 0.2438 0.4976 0.7650; 0.2541 0.7447 0.0129; 0.5082 0.0031 0.0093; 0.5072 0.0057 0.5103; 0.4919 0.7438 0.7627; 0.7482 0.9982 0.2627; 0.7496 0.4994 0.2623; 0.7410 0.5040 0.7635; 0.7585 0.7511 0.5126", "Sr": "0.2490 0.5019 0.2679", "O": "0.1538 0.1276 0.1370; 0.1029 0.1227 0.3893; 0.1417 0.1337 0.6438; 0.0918 0.1266 0.8928; 0.0916 0.3737 0.1458; 0.1381 0.3699 0.4211; 0.0754 0.3966 0.6692; 0.1564 0.3823 0.9070; 0.1289 0.6478 0.1316; 0.0984 0.6392 0.3984; 0.1508 0.6327 0.6403; 0.1007 0.6265 0.8852; 0.0802 0.8976 0.1538; 0.1569 0.8844 0.4038; 0.0904 0.8862 0.6535; 0.1609 0.8911 0.9097; 0.4041 0.1082 0.1442; 0.3539 0.1344 0.3844; 0.3940 0.1098 0.6396; 0.3487 0.1259 0.8876; 0.3675 0.3553 0.1389; 0.4161 0.3757 0.4128; 0.3252 0.3468 0.6616; 0.4060 0.3774 0.8927; 0.4039 0.6271 0.1289; 0.3739 0.6361 0.4048; 0.4047 0.5990 0.6419; 0.3487 0.6271 0.8823; 0.3351 0.8576 0.1595; 0.4050 0.8813 0.3974; 0.3379 0.8529 0.6579; 0.4107 0.8696 0.9021; 0.6526 0.1324 0.1407; 0.6059 0.1357 0.3905; 0.6432 0.1401 0.6400; 0.5993 0.1334 0.8866; 0.6023 0.3843 0.1552; 0.6569 0.3946 0.4132; 0.5743 0.3959 0.6501; 0.6550 0.3833 0.9020; 0.6474 0.6312 0.1425; 0.6059 0.6304 0.3888; 0.6463 0.6334 0.6360; 0.6000 0.6293 0.8917; 0.5908 0.8857 0.1527; 0.6569 0.8851 0.4038; 0.5891 0.8902 0.6558; 0.6656 0.8867 0.9037; 0.9070 0.1078 0.1364; 0.8535 0.1230 0.3877; 0.8927 0.1180 0.6385; 0.8487 0.1166 0.8915; 0.8439 0.3548 0.1554; 0.8988 0.3720 0.4007; 0.8297 0.3598 0.6569; 0.9028 0.3659 0.9036; 0.8920 0.6096 0.1418; 0.8545 0.6245 0.3888; 0.8961 0.6186 0.6398; 0.8496 0.6252 0.8881; 0.8364 0.8536 0.1577; 0.9064 0.8709 0.4003; 0.8405 0.8665 0.6576; 0.9204 0.8692 0.9144"}}, "run_times": ["tighter r²SCAN+rVV10 relaxations of the phases in our DFT code, 15 runs (96 atoms): 59 to 110 s each on 8 vCPUs (AMD EPYC 9755).", "one route's r²SCAN+rVV10 relaxations and elastic bands in our DFT code, with starts and steps from PET-MAD, 4 runs (96 atoms): 656 to 2,885 s each on 8 vCPUs (AMD EPYC 9755).", "a search for paths with PET-MAD, and its r²SCAN+rVV10 saddles in our DFT code, 2 runs (96 atoms): 1,842 to 2,026 s each on 16 vCPUs (Intel Xeon 6975P-C, Intel Xeon Platinum 8175M).", "r²SCAN+rVV10 single points in our DFT code, with a search for lower electronic states and Bader charges (96 atoms): 1,634 s on 8 vCPUs (AMD EPYC 9755).", "the phases, bands and saddle relaxed again in r²SCAN, in our DFT code, with steps from PET-MAD (96 atoms): 2,411 s on 8 vCPUs (AMD EPYC 9755).", "tighter r²SCAN relaxations of the phases in our DFT code (96 atoms): 388 s on 8 vCPUs (AMD EPYC 9755).", "r²SCAN single points in our DFT code, with a search for lower electronic states (96 atoms): 1,109 s on 8 vCPUs (AMD EPYC 9755).", "the phases, bands and saddle relaxed again in PBEsol, in our DFT code, with steps from PET-MAD (96 atoms): 1,618 s on 8 vCPUs (AMD EPYC 9755).", "tighter PBEsol relaxations of the phases in our DFT code (96 atoms): 272 s on 8 vCPUs (AMD EPYC 9755).", "PBEsol single points in our DFT code, with a search for lower electronic states (96 atoms): 201 s on 8 vCPUs (AMD EPYC 9755).", "the phases, bands and saddle relaxed again in LDA, in our DFT code, with steps from PET-MAD (96 atoms): 1,821 s on 8 vCPUs (AMD EPYC 9755).", "tighter LDA relaxations of the phases in our DFT code (96 atoms): 198 s on 8 vCPUs (AMD EPYC 9755).", "LDA single points in our DFT code, with a search for lower electronic states (96 atoms): 221 s on 8 vCPUs (AMD EPYC 9755).", "HSE06 single points in our DFT code, with a search for lower electronic states (96 atoms): 75 s on one H100.", "r²SCAN+rVV10 single points in our DFT code, with a search for lower electronic states and Berry phases (96 atoms): 3,137 s on 8 vCPUs (AMD EPYC 9755).", "r²SCAN single points in our DFT code, with a search for lower electronic states and Berry phases (96 atoms): 2,541 s on 8 vCPUs (AMD EPYC 9755).", "PBEsol single points in our DFT code, with a search for lower electronic states and Berry phases (96 atoms): 749 s on 8 vCPUs (AMD EPYC 9755).", "LDA single points in our DFT code, with a search for lower electronic states and Berry phases (96 atoms): 657 s on 8 vCPUs (AMD EPYC 9755).", "r²SCAN+rVV10 single points in our DFT code, with a search for lower electronic states, 2 runs (96 atoms): 363 to 367 s each on 8 vCPUs (AMD EPYC 9755)."]}